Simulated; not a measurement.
{"formula": "AgCd2GaS4", "space_group": "I-42m", "property": "point defect", "of": {"defect": "Si on Ga's site"}, "method": {"name": "r²SCAN supercell at one k-point, searched from several starting structures in PBEsol, corrected for its size, and set against HSE06's band edges", "program": "VASP 6.6.1, with our DFT code for the band edges and the permittivity, and pydefect 0.10.1 for the correction"}, "notes": ["Charges from +1 to −1 were calculated, in a supercell of 48 atoms whose images lie 10.7 Å apart. There, at one mean-value k-point, away from Γ, VASP relaxed eleven defect structures with PBEsol, and then, with r²SCAN, the best at each charge that the defect held. A relaxation stops, often at its first step in the second functional, once it is predicted to gain under 4 meV more in the first or 8 meV in the second, and that gain is counted. One that runs out of steps may have up to 50 meV left. The size correction (after Kumagai and Oba) uses a static permittivity of 9.0 to 9.2 by axis.", "Only the nearest neighbours are listed, so longer bonds may be left out.", "The remaining notes are on the crystal's structure and ground state.", "r²SCAN puts Cu's and Ag's filled d levels too high, so such a compound's gap is typically 0.6 to 1.1 eV too narrow, and can close."], "caution": "Some of these results are doubtful; see the notes after them.", "structure": {"cell": {"a": 5.829, "c": 11.036}, "sites": [["Ag", "2a", 0, 0, 0], ["Cd", "4d", 0, 0.5, 0.25], ["Ga", "2b", 0, 0, 0.5], ["S", "8i", 0.2292, 0.2292, 0.3834]], "relaxed_in": "r²SCAN", "starting_structure": "a calculated one from the Alexandria database"}, "values": {"host_band_gap_eV": 2.1, "stable_charges": [1, 0], "transition_levels": [{"charges": "+1/0", "above_valence_band_eV": 2.07, "below_conduction_band_eV": 0.03, "kind": "shallow donor"}], "formation_energy_with_fermi_level_at_valence_band_top_eV": {"+1": -0.91, "0": 1.17}, "formation_energy_with_fermi_level_in_mid_gap_eV": 0.14, "growth_for_these_energies": {"favours_the_defect": "most", "chemical_potentials_from_elements_at_0_K_eV": {"Si": -0.91, "Ga": -1.0}, "in_equilibrium_with": ["elemental Ag", "solid CdS from the Materials Project", "solid AgGaS₂ from the Materials Project", "solid Cd₄SiS₆ from the Materials Project"]}}, "ground_state": {"method": "r²SCAN", "program": "our DFT code", "energy_above_hull_meV_per_atom": 1, "magnetic_order": "none"}, "notes_on_the_results": {"notes": ["Aligned by the mean electrostatic potential, HSE06's valence-band top lies 0.46 eV below r²SCAN's, and its conduction-band bottom 0.21 eV above r²SCAN's, whose gap is 1.43 eV with the supercell's settings. Unless it is said below, a deep level stays put while those edges move, so its depth changes by that edge's shift.", "The level (+1/0) is shallow: no deeper state of its electron was found by a search that began in PBEsol, and a hydrogen-like model with a calculated band mass of 0.18 free-electron masses binds it by roughly 0.029 eV.", "At a charge of +1, it has 4 S at 2.14 Å, where Ga had 4 S at 2.29 Å.", "With the Fermi level at the valence-band top, the formation energy is 4.56 eV at a charge of −1. By these runs that charge is never stable, and in a larger cell the defect may not keep it.", "With the Fermi level less than 0.91 eV above the valence-band top its energy is below zero, so it would form until it had pushed the Fermi level back.", "Another form of this crystal is 2 meV per atom lower, so this one may be unstable to a distortion that this supercell can't hold."], "on_the_method": {"known_error": "Twenty donors' levels were 0.15 eV from measured ones on average, but the seven deeper than 0.1 eV were 0.4 off and the worst 1.4; formation energies were 0.5 eV off for Schottky and Frenkel pairs, nearly all in halides, and a like calculation of neutral oxygen vacancies was 0.8 eV off."}}, "run_times": {"this_property": ["Our DFT code, r²SCAN single point (8 atoms, 75 k-points): 6 s on 4 vCPUs (AMD EPYC).", "Our DFT code, HSE06 single point with band energies (8 atoms, 75 k-points, bands at 2 k-points): 48 s on 16 vCPUs (AMD EPYC).", "Our DFT code, r²SCAN single point with band energies (8 atoms, 5×5×5 k-mesh, bands at 4 k-points): 8 s on 4 vCPUs (AMD EPYC).", "Our DFT code, r²SCAN DFPT Γ-point phonons, permittivity and Born charges with their ground state (8 atoms, 147 k-points, further k-points of its own for the field's response): 43 s on 16 vCPUs (AMD EPYC).", "pydefect, finite-size charge corrections, 10 runs: 2 s each on 4 vCPUs (AMD EPYC), summing to 20 s.", "Its runs, timed or not, include those on the perfect crystal, and any on an element, but not those behind its hull of competing phases."]}}